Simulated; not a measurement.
{"material": "amorphous SiO₂/largely crystalline HfO₂ with an oxide layer of 75% Nd and 25% Sm", "family": "dipole layers between amorphous silica and largely crystalline hafnia", "design": {"dopant": "Sm", "codopant": "Nd", "share": 75}, "added_cations_1e14_per_cm2": {"Nd": 5.44, "Sm": 1.81}, "method": "Learned potentials made this structure. NEP89 quenched the two films, and PET-MAD relaxed them, and then, with every mass set to 25 u, melted the middle of the stack at 5000 K, held it at 3200 K for 4.5 ps, cooled it to 1400 K in 9 ps and then to 100 K, and relaxed it. r²SCAN in our DFT code at 500 eV (PAW, Γ point, dipole correction) then relaxed it for up to 12 steps, towards 0.12 eV/Å. Atoms tagged 0 stayed where the potentials put them, and those tagged 2 moved as one body. The undoped stacks' and crystalline oxides' values were calculated beforehand in our DFT code, with the same PAW files. A threshold shift is the vacuum step of a blank, which is the same stack with a layer of HfO₂, less this stack's. The learned potential is poor for open 4f shells, so it melted La in place of Nd, and only the DFT relaxation tells the two apart. There Nd is trivalent, with its 4f electrons held in the core, so their levels are left out of the gap. The learned potential is poor for open 4f shells, so it melted Y in place of Sm, and only the DFT relaxation tells the two apart. There Sm is trivalent, with its 4f electrons held in the core, so their levels are left out of the gap.", "check_against_measurements": "This method missed its check: for six elements, differences between mean shifts were 0.32 V off, where 0.25 was allowed and predicting no change gives 0.44. That supports a large change's direction, and not its size. The other quantities are unchecked. No measured shift was compared for Nd. No measured shift was compared for Sm.", "limits": "There is no silicon channel, gate metal or fixed charge, and the layer was put at the interface by hand. The potentials have no explicit long-range electrostatics. PET-MAD's energies favour large dipoles more than r²SCAN's do, so it probably exaggerates differences between layers. The slab's free faces can set its gap. The melt's height is fixed by an assumed volume for each oxide, which the added thickness mostly repeats.", "note": "This is one small glass. Its step scatters from glass to glass by 0.6 to 1.2 V, depending on the layer, so only the mean of many is a prediction. A state's shares are as our DFT code divides it among the atoms, and another division would give other shares.", "caution": "Some of these results are doubtful; see the notes after them.", "zero_of_the_shifts": "The blank only adds HfO₂ to HfO₂, which should shift nothing, yet its vacuum step lies 0.26 ± 0.05 V from that of the stack with no layer, for an unknown cause. So the zero of these shifts is unsure by about that much, and those from the blank were mostly more negative than the measured ones.", "threshold_shift_of_all_cells_V": {"mean": -0.48, "standard_error": 0.07, "cells": 128, "mean_from_the_stack_with_no_layer": -0.215}, "r2SCAN": {"vacuum_step_hafnia_less_silica_eV": -0.997, "slab_gap_eV": 3.923, "highest_filled_state_shares": {"O": 0.95, "Si": 0.01, "Hf": 0.01, "Nd": 0.02, "Sm": 0.02}, "lowest_empty_state_shares": {"O": 0.58, "Si": 0.24, "Hf": 0.11, "Nd": 0.05, "Sm": 0.02}, "threshold_shift_V": -0.794, "largest_force_left_eV_per_angstrom": 0.084, "dopants": {"Nd": {"effective_coordination_number": 5.76, "oxygen_bond_angstrom": 2.429, "share_of_its_oxygens_on_Si": 0.52, "share_of_its_oxygens_on_Hf": 0.55}, "Sm": {"effective_coordination_number": 4.65, "oxygen_bond_angstrom": 2.275, "share_of_its_oxygens_on_Si": 0.67, "share_of_its_oxygens_on_Hf": 0.11}}, "Si_O_Si_bridges": 39, "oxygens_on_one_Si": 17, "O_O_bonds": 0}, "structure_from_the_learned_potentials": {"cell_angstrom": [10.5, 10.5, 30.0], "elements": "O O Si O Si O Si O O O O Si O Si O O Si O O O O O O Si O O O O Si O O O Si Si Si O O Si O O Si O Si O O Si Si O O Si O Si Si O Si Si O O O O O O O O O O O Si O O Si Si Hf O O Hf O Hf Hf O O O O O O Hf O Hf O O O O O Hf Hf O Hf Hf O O Hf Hf O O Hf Hf Hf O O Hf O Hf O O O O O O Hf Hf O O O Hf O Hf O O O O O O O O O O O O Hf O O O Hf Hf Nd O O O Nd O O Nd Nd O Nd Nd O O O O O Sm O Sm", "tags": "11100011000100101010111111001111011110100100110001010000101110011011010122222211221222221121222212211121121121211122221212121121112111112112112111111111111111111111", "positions_angstrom": [[5.323, 9.291, 12.481], [1.187, 7.522, 10.125], [6.06, 9.201, 16.245], [10.055, 2.446, 9.283], [4.059, 4.326, 6.333], [10.076, 6.903, 8.125], [1.997, 4.162, 16.115], [7.258, 0.636, 12.759], [9.13, 8.247, 6.246], [6.52, 6.773, 8.088], [8.006, 0.011, 6.178], [1.701, 7.574, 11.703], [5.602, 4.932, 6.267], [1.937, 6.441, 6.025], [1.471, 4.713, 14.607], [5.473, 0.71, 6.916], [2.632, 5.255, 13.515], [7.048, 4.171, 8.32], [3.279, 3.798, 13.204], [9.766, 10.467, 8.031], [8.841, 0.439, 10.484], [3.622, 6.313, 14.259], [1.824, 1.486, 10.479], [3.296, 1.246, 9.812], [4.191, 2.619, 9.952], [9.499, 6.407, 11.944], [3.003, 5.303, 5.487], [2.064, 6.485, 7.651], [8.646, 0.01, 11.996], [4.761, 1.143, 13.676], [1.961, 3.97, 9.778], [1.892, 6.066, 12.295], [3.913, 1.186, 6.76], [8.315, 7.406, 11.584], [6.383, 4.258, 9.82], [7.261, 3.866, 11.013], [3.636, 4.227, 16.312], [9.46, 9.825, 6.541], [4.899, 4.908, 9.902], [7.665, 1.368, 8.373], [1.809, 9.397, 6.283], [8.108, 7.65, 9.967], [6.841, 5.403, 7.265], [6.835, 9.361, 8.292], [5.462, 8.203, 10.086], [0.829, 2.84, 10.332], [6.793, 7.977, 9.147], [0.389, 10.054, 5.758], [3.007, 0.001, 6.05], [4.496, 9.029, 11.081], [3.948, 2.685, 6.041], [3.55, 4.034, 9.369], [1.074, 7.456, 8.486], [0.328, 6.162, 5.72], [9.141, 1.09, 9.047], [9.542, 6.713, 6.598], [0.948, 8.564, 12.806], [3.537, 4.511, 7.814], [3.211, 8.194, 11.526], [8.502, 8.932, 12.137], [4.968, 10.2, 16.837], [3.166, 1.264, 8.205], [1.465, 8.93, 7.846], [0.252, 3.23, 11.765], [1.317, 5.326, 17.029], [2.218, 7.992, 5.521], [9.716, 0.703, 12.977], [5.829, 0.029, 13.401], [8.254, 5.712, 6.485], [4.055, 10.462, 10.418], [6.946, 0.243, 7.422], [0.516, 9.107, 14.346], [9.842, 8.814, 24.075], [2.838, 2.317, 22.507], [8.087, 4.721, 24.502], [8.09, 0.907, 22.987], [9.836, 2.319, 22.504], [4.589, 0.907, 22.99], [1.067, 5.438, 19.05], [6.311, 0.805, 18.854], [2.838, 7.565, 22.49], [1.09, 9.959, 24.507], [8.146, 1.043, 20.811], [8.093, 9.963, 24.508], [9.84, 5.037, 22.688], [6.34, 8.816, 24.079], [6.338, 10.292, 22.698], [1.091, 6.152, 22.97], [8.712, 0.649, 16.682], [9.823, 6.717, 18.802], [4.586, 9.962, 24.513], [6.884, 2.197, 15.543], [9.845, 7.565, 22.488], [2.84, 3.57, 24.088], [6.339, 3.573, 24.083], [8.087, 2.277, 24.459], [8.18, 2.832, 16.933], [9.838, 3.571, 24.086], [9.841, 10.291, 22.692], [6.23, 4.548, 13.862], [2.949, 2.38, 20.396], [6.399, 2.296, 20.292], [4.591, 2.275, 24.464], [9.21, 1.86, 18.576], [6.356, 7.567, 20.383], [1.09, 0.906, 22.986], [9.682, 2.442, 20.454], [1.16, 6.431, 20.822], [1.09, 7.516, 24.446], [9.917, 8.106, 20.28], [1.09, 4.715, 24.504], [8.202, 5.082, 19.217], [8.718, 4.741, 17.213], [4.688, 8.822, 19.9], [6.34, 5.038, 22.682], [8.092, 7.523, 24.441], [6.335, 2.318, 22.503], [2.841, 5.035, 22.69], [2.851, 7.843, 20.378], [8.09, 6.156, 22.968], [4.77, 3.483, 20.336], [4.591, 4.719, 24.504], [8.118, 6.427, 20.864], [2.839, 8.814, 24.078], [1.229, 8.947, 20.529], [4.371, 10.461, 18.732], [1.085, 2.272, 24.46], [2.808, 6.697, 18.706], [10.124, 4.204, 19.621], [7.345, 8.982, 17.218], [6.342, 7.568, 22.489], [2.705, 9.364, 17.97], [1.044, 1.593, 20.747], [9.436, 9.339, 14.755], [5.34, 7.797, 15.883], [7.914, 8.894, 20.058], [4.593, 7.522, 24.441], [3.0, 1.415, 18.624], [8.188, 10.403, 18.611], [2.84, 10.29, 22.694], [9.996, 9.519, 18.661], [4.53, 1.008, 20.796], [4.59, 6.154, 22.969], [8.457, 0.775, 14.748], [4.604, 4.926, 18.654], [7.926, 3.638, 20.657], [6.551, 6.303, 18.825], [6.96, 6.723, 12.135], [1.086, 0.46, 17.451], [1.301, 10.466, 14.84], [1.502, 2.624, 16.183], [2.934, 7.54, 16.42], [1.072, 2.168, 13.742], [4.591, 6.441, 20.845], [9.143, 7.224, 16.324], [8.456, 4.677, 13.023], [2.412, 4.032, 19.419], [6.563, 9.874, 14.769], [9.384, 2.562, 14.899], [6.794, 3.475, 18.419], [8.012, 6.411, 14.733], [5.893, 6.646, 13.988], [0.91, 7.916, 15.423], [4.961, 3.115, 14.64]]}, "structure_after_r2SCAN": {"cell_angstrom": [10.5, 10.5, 30.0], "elements": "O O Si O Si O Si O O O O Si O Si O O Si O O O O O O Si O O O O Si O O O Si Si Si O O Si O O Si O Si O O Si Si O O Si O Si Si O Si Si O O O O O O O O O O O Si O O Si Si Hf O O Hf O Hf Hf O O O O O O Hf O Hf O O O O O Hf Hf O Hf Hf O O Hf Hf O O Hf Hf Hf O O Hf O Hf O O O O O O Hf Hf O O O Hf O Hf O O O O O O O O O O O O Hf O O O Hf Hf Nd O O O Nd O O Nd Nd O Nd Nd O O O O O Sm O Sm", "tags": "11100011000100101010111111001111011110100100110001010000101110011011010122222211221222221121222212211121121121211122221212121121112111112112112111111111111111111111", "positions_angstrom": [[5.428, 9.132, 12.376], [1.215, 7.522, 10.09], [6.268, 9.098, 16.042], [10.055, 2.446, 9.283], [4.059, 4.326, 6.333], [10.076, 6.903, 8.125], [2.168, 4.079, 15.906], [7.378, 0.5, 12.584], [9.13, 8.247, 6.246], [6.52, 6.773, 8.088], [8.006, 0.011, 6.178], [1.751, 7.476, 11.637], [5.602, 4.932, 6.267], [1.937, 6.441, 6.025], [1.615, 4.543, 14.379], [5.473, 0.71, 6.916], [2.773, 5.11, 13.305], [7.048, 4.171, 8.32], [3.411, 3.662, 12.958], [9.766, 10.467, 8.031], [8.905, 0.312, 10.408], [3.747, 6.162, 14.076], [1.829, 1.474, 10.484], [3.304, 1.224, 9.812], [4.201, 2.589, 9.945], [9.702, 6.308, 11.683], [3.003, 5.303, 5.487], [2.064, 6.485, 7.651], [8.766, -0.161, 11.897], [4.894, 0.964, 13.52], [1.975, 3.942, 9.752], [2.011, 5.948, 12.127], [3.913, 1.186, 6.76], [8.487, 7.28, 11.388], [6.416, 4.214, 9.832], [7.309, 3.687, 10.962], [3.796, 4.18, 16.157], [9.46, 9.825, 6.541], [4.928, 4.862, 9.918], [7.665, 1.368, 8.373], [1.809, 9.397, 6.283], [8.193, 7.727, 9.84], [6.841, 5.403, 7.265], [6.835, 9.361, 8.292], [5.44, 8.143, 10.025], [0.841, 2.833, 10.309], [6.793, 7.977, 9.147], [0.389, 10.054, 5.758], [3.007, 0.001, 6.05], [4.504, 8.977, 11.027], [3.948, 2.685, 6.041], [3.573, 4.009, 9.368], [1.074, 7.456, 8.486], [0.328, 6.162, 5.72], [9.141, 1.09, 9.047], [9.542, 6.713, 6.598], [1.02, 8.452, 12.739], [3.537, 4.511, 7.814], [3.244, 8.132, 11.48], [8.611, 8.766, 12.074], [5.249, 10.21, 16.54], [3.166, 1.264, 8.205], [1.465, 8.93, 7.846], [0.248, 3.227, 11.739], [1.506, 5.324, 16.714], [2.218, 7.992, 5.521], [9.862, 0.554, 12.837], [5.983, -0.121, 13.249], [8.254, 5.712, 6.485], [4.056, 10.428, 10.411], [6.946, 0.243, 7.422], [0.634, 9.039, 14.242], [10.148, 8.771, 23.697], [3.144, 2.273, 22.128], [8.393, 4.677, 24.124], [8.396, 0.863, 22.609], [10.142, 2.276, 22.125], [4.895, 0.863, 22.612], [1.344, 5.402, 18.732], [6.606, 0.778, 18.506], [3.144, 7.521, 22.112], [1.396, 9.915, 24.129], [8.456, 0.999, 20.43], [8.399, 9.92, 24.13], [10.146, 4.994, 22.309], [6.646, 8.772, 23.701], [6.644, 10.248, 22.32], [1.397, 6.109, 22.592], [9.106, 0.589, 16.432], [10.113, 6.709, 18.448], [4.892, 9.919, 24.134], [7.113, 1.974, 15.356], [10.151, 7.522, 22.109], [3.146, 3.527, 23.71], [6.645, 3.53, 23.705], [8.394, 2.234, 24.081], [8.475, 2.8, 16.619], [10.144, 3.528, 23.707], [10.147, 10.248, 22.313], [6.454, 4.408, 13.733], [3.227, 2.335, 20.018], [6.681, 2.278, 19.921], [4.897, 2.232, 24.085], [9.443, 1.904, 18.249], [6.664, 7.532, 20.011], [1.396, 0.862, 22.607], [9.99, 2.425, 20.101], [1.458, 6.419, 20.462], [1.396, 7.473, 24.068], [10.235, 8.079, 19.942], [1.396, 4.671, 24.125], [8.465, 5.034, 18.88], [9.008, 4.71, 16.892], [5.012, 8.785, 19.578], [6.646, 4.995, 22.304], [8.398, 7.479, 24.063], [6.641, 2.274, 22.125], [3.148, 4.992, 22.311], [3.165, 7.817, 20.002], [8.396, 6.112, 22.59], [5.039, 3.431, 20.0], [4.897, 4.676, 24.126], [8.408, 6.379, 20.499], [3.145, 8.77, 23.7], [1.554, 8.917, 20.194], [4.647, 10.419, 18.418], [1.391, 2.228, 24.082], [3.128, 6.605, 18.36], [10.408, 4.197, 19.32], [7.593, 8.905, 16.969], [6.648, 7.524, 22.111], [3.026, 9.243, 17.68], [1.335, 1.543, 20.38], [9.552, 9.192, 14.616], [5.489, 7.706, 15.76], [8.226, 8.853, 19.747], [4.899, 7.478, 24.063], [3.25, 1.34, 18.268], [8.475, 10.386, 18.35], [3.146, 10.246, 22.316], [10.304, 9.532, 18.381], [4.819, 0.964, 20.421], [4.896, 6.11, 22.59], [8.614, 0.661, 14.571], [4.884, 4.913, 18.382], [8.213, 3.597, 20.317], [6.834, 6.274, 18.455], [7.148, 6.473, 11.815], [1.379, 0.33, 17.165], [1.392, 10.432, 14.686], [1.66, 2.545, 15.987], [3.126, 7.376, 16.167], [1.14, 2.117, 13.617], [4.895, 6.38, 20.459], [9.335, 7.176, 16.096], [8.64, 4.565, 12.795], [2.684, 3.986, 19.06], [6.776, 9.687, 14.55], [9.514, 2.557, 14.616], [7.034, 3.481, 18.077], [8.273, 6.301, 14.428], [6.095, 6.562, 13.763], [1.069, 7.898, 15.349], [5.124, 2.961, 14.507]]}, "notes_on_the_results": {"known_limit": "Where our DFT code holds a lanthanide's 4f shell in the core, it uses pslibrary's PAW files with an added f projector. That projector was set by agreement with VASP, so a repeat in VASP isn't wholly independent. "}, "run_times": ["melt and quench of 2 cells with the learned potential PET-MAD, 64 runs (164 atoms): 2,916 to 4,838 s each on 4 vCPUs (AMD EPYC, Intel Xeon).", "r²SCAN relaxation in our DFT code, 128 runs (164 atoms): 154 to 1,115 s each on 16 vCPUs (AMD EPYC, Intel Xeon).", "HSE06 single point in our DFT code, 4 runs (164 atoms): 474 to 1,267 s each on 16 vCPUs (AMD EPYC, Intel Xeon)."]}